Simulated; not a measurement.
{"formula": "PbTiO3", "space_group": "P4mm", "property": "effective masses", "method": {"name": "r²SCAN without spin–orbit coupling or phonons, as the bare bands' conductivity masses, averaged over each edge's carriers at 300 K", "program": "The DFT code and BoltzTraP2 26.3.1", "known_error": "In our tests against HSE06 with spin–orbit coupling, r²SCAN's mean masses were 8% off for the electrons of 12 semiconductors and 13% off for the holes of nine, which were mostly too light."}, "notes": ["A carrier's mass is the harmonic mean over directions.", "The distance to the next band is the least at one k-point, among the states within 0.1 eV of the edge.", "Spin–orbit coupling on its heavy atoms can change the masses markedly.", "Values are capped at 50 mₑ. A heavier mass is only rough, and the interpolation's noise can make it far too light.", "The remaining notes are on the crystal's structure and ground state.", "The gap in r²SCAN is typically 20 to 30% too narrow, by our tests."], "caution": "The crystal's structure or ground state is in some doubt; see the notes after the results.", "values": {"electron_mass_mₑ": 1.0, "electron_masses_by_direction_mₑ": {"in the ab plane": 0.69, "along c": "over 50"}, "electron_density_of_states_mass_mₑ": 3.3, "effective_density_of_conduction_states_at_300_K_per_cm3": 1.5e+20, "conduction_bottom_at": "Z", "distance_to_the_next_conduction_band_eV": 1.01, "hole_mass_mₑ": 0.57, "hole_masses_by_direction_mₑ": {"in the ab plane": 0.46, "along c": 1.1}, "hole_density_of_states_mass_mₑ": 0.97, "effective_density_of_valence_states_at_300_K_per_cm3": 2.4e+19, "valence_top_at": "X", "distance_to_the_next_valence_band_eV": 2.11}, "structure": {"cell": {"a": 3.842, "c": 4.486}, "sites": [["Pb", "1a", 0, 0, 0], ["Ti", "1b", 0.5, 0.5, 0.4515], ["O", "1b", 0.5, 0.5, 0.8396], ["O", "2c", 0.5, 0, 0.3486]], "relaxed_in": "r²SCAN", "starting_structure": "a measured one from the Crystallography Open Database"}, "ground_state": {"method": "r²SCAN", "program": "dft", "energy_above_hull_meV_per_atom": 0, "magnetic_order": "none"}, "notes_on_the_results": {"notes": ["Electrons, whose edge lies at Z: 0.69 mₑ in the ab plane and 1300 along c, with a harmonic mean of 1.04. Their density-of-states mass, with all bands and valleys, is 3.27 mₑ. At the edge's own wavevector, the next band lies 1.01 eV higher. Among the states within 0.1 eV of the edge, that vertical distance is no smaller.", "The remaining notes are on the crystal's structure and ground state.", "Its cell's c ends 8% longer than in the measured structure from which it began, which is beyond the usual error."]}, "run_times": {"this_property": ["r²SCAN single point with band energies, 6 runs (5 atoms, 150 k-points): from 7 s (bands at 79 k-points) to 18 s (bands at 320 k-points) on 4 vCPUs, summing to 71 s.", "BoltzTraP2, band interpolation and Boltzmann transport (5 atoms, 2 bands, 555 irreducible k-points): 40 s on 4 vCPUs (AMD EPYC).", "Together these used 7.4 vCPU-minutes."]}}